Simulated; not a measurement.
{"formula": "SrPtP", "space_group": "P-6m2", "property": "orbital make-up of the electronic states", "method": {"name": "r²SCAN, with Löwdin's projections of the states", "program": "our DFT code", "known_error": "In our tests on 61 crystals, our DFT code and VASP agreed within 0.05 eV on a centre and 1 point on a share nine times in ten, but another choice of orbitals often changes a share by 10 to 60% of itself, and typically moves a centre by 0.1 eV, or by 0.3 for an early metal's d and 0.7 for a metal's p."}, "notes": ["Our DFT code projects the states on free atoms' orbitals, made orthogonal by Löwdin's method, and our own script averages over energy, so counts and shares are approximate.", "A shell's centre is the mean energy of the middle 80% of its filled states, over all its element's atoms, and its marks are the means around their 10% and 90% points. Its count includes its share of the bonds, so a formally empty shell has one too.", "Energies are from the Fermi level, and states are counted down to −12 eV, or −17 for P 3p. A shell may have gaps between its marks, so its centre is a mean and needn't be a level. Weight in a distant band can pull a mark far out, and the centre too.", "Densities of states are of both spins, and are converged to about 5%, except beside narrow peaks and in dips. Those at the Fermi level are averaged over about 0.1 eV, so beside a steep edge they take in its tail.", "The rest of the states lies in shells that aren't named, such as most elements' outer s, or in no orbital, as between the atoms. Most metals' empty p shells aren't projected on, so their neighbours' counts and shares take in part of that weight.", "The empty d shell of Sr is projected on for the shares, and not for the counts.", "The d shell of Sr is wide enough to take in part of the neighbours' states, so its weight at the Fermi level can be too high.", "These states are calculated without spin–orbit coupling, which would split Pt 5d."], "values": {"filled_shells": {"Pt 5d": {"electrons_per_atom": 9.2, "centre_eV": -3.45, "lower_mark_eV": -5.4, "upper_mark_eV": -1.3}, "P 3p": {"electrons_per_atom": 4.1, "centre_eV": -3.43, "lower_mark_eV": -5.9, "upper_mark_eV": -0.4}}, "states_at_the_fermi_level_per_eV_per_atom": 0.39, "mean_states_per_eV_per_atom_in_ranges_from_the_fermi_level": {"−1.5 to 0 eV": 0.63, "−0.3 to 0 eV": 0.57, "0 to 0.3 eV": 0.31, "0 to 1.5 eV": 0.29}, "shares_at_the_fermi_level_percent": {"P 3p": 40, "Pt 5d": 33, "Sr 4d": 17, "the rest": 9}, "states_at_the_fermi_level_per_eV_per_atom_of_its_element": {"Sr 4d": 0.2, "Pt 5d": 0.38, "P 3p": 0.46}}, "structure": {"cell": {"a": 4.095, "c": 4.544}, "sites": [["Sr", "1a", 0, 0, 0], ["Pt", "1d", "1/3", "2/3", 0.5], ["P", "1f", "2/3", "1/3", 0.5]], "relaxed_in": "r²SCAN", "starting_structure": "a calculated one from the Materials Project"}, "ground_state": {"method": "r²SCAN", "program": "our DFT code", "energy_above_hull_meV_per_atom": 16, "magnetic_order": "none"}, "notes_on_the_results": {"notes": ["Within 1.5 eV of the Fermi level the density of states, per eV and atom and averaged over about 0.1 eV, is highest (0.79) at −0.35 eV. It stays above half of that from −1.98 to −0.03 eV, which reaches beyond those 1.5 eV. Within 1.5 eV of the Fermi level it is lowest (0.17) at +0.65 eV.", "The remaining notes are on the crystal's structure and ground state.", "The crystal lies 16 meV per atom above another structure of this formula, one built by analogy with a form of BaPtP, in space group P2_13."]}, "run_times": {"this_property": ["Our DFT code, r²SCAN single point with density of states, 2 runs (3 atoms, 800 k-points, 5,415-point k-mesh for the density of states): 23 to 24 s each on 4 vCPUs (AMD EPYC).", "Of these, the runs added for the analysis of the shells (methods run: r²SCAN) used 92 vCPU-seconds.", "Of these, the runs added for the analysis of the Fermi level (methods run: r²SCAN) used 96 vCPU-seconds.", "A calculation may also rest on runs that weren't added for it."]}}